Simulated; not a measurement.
{"formula": "Ag7PbP3S12", "space_group": "P2_1/c", "property": "relaxed structure and ground state", "method": {"name": "r²SCAN-L", "program": "VASP 6.6.1", "in_general": "The crystal is relaxed with density functional theory in VASP, a plane-wave PAW code, using r²SCAN-L, a meta-GGA functional that takes the density's Laplacian in place of the orbitals' kinetic energy, with spin. DFT starts from a learned potential's guess (PET-MAD or PET-OMat) where that lies near the starting structure, and from the starting structure too where the guess goes far. A few collinear magnetic orders are tried wherever a moment survives, and the relaxation keeps the starting symmetry unless such an order lowers it. All this is at 0 K, for perfectly ordered crystals, without zero-point energy, spin–orbit coupling, a Hubbard U or long-range dispersion forces. VASP gives the energies, forces and stresses, and our own optimiser moves the atoms and the cell, with the stress corrected for the finite cutoff. With moments it converges badly in VASP at these settings. In our tests on 16 small magnets a tenth of its runs failed, and only four crystals had a result after four or more hours on 16 CPUs. Four elements that it doesn't take here converged in it to energies that seem too low by over 0.1 eV per atom, and a compound could do the same.", "caveats": ["Spin–orbit coupling, which is left out, may narrow this gap. In our tests on 186 insulators with lead, pooled over methods from PBE and r²SCAN to hybrids and G₀W₀, it took 0.3 eV off the gap in the median, and up to 1.4.", "In our tests this functional took one or more elements, which it isn't run on, to energies that seem too low by over 0.1 eV per atom. A compound could do the same."]}, "values": {"volume_Å3_per_atom": 22.07, "density_g_per_cm3": 4.71, "formation_energy_eV_per_atom": -0.291, "band_gap_eV": 1.87, "least_direct_gap_eV": 1.88, "magnetic_order": "none"}, "structure": {"cell": {"a": 10.909, "b": 9.933, "c": 21.424, "beta": 118.99}, "sites": [["Ag", "4e", 0.0217, 0.1087, 0.4262], ["Ag", "4e", 0.0403, 0.6074, 0.5667], ["Ag", "4e", 0.3222, 0.1149, 0.244], ["Ag", "4e", 0.3344, 0.7075, 0.0843], ["Ag", "4e", 0.3574, 0.643, 0.9174], ["Ag", "4e", 0.3815, 0.5161, 0.5294], ["Ag", "4e", 0.3896, 0.1011, 0.7569], ["Pb", "4e", 0.07, 0.5383, 0.2847], ["P", "4e", 0.0281, 0.7446, 0.4168], ["P", "4e", 0.3141, 0.7473, 0.7318], ["P", "4e", 0.3327, 0.2487, 0.4051], ["S", "4e", 0.0839, 0.2445, 0.6925], ["S", "4e", 0.109, 0.245, 0.0444], ["S", "4e", 0.1198, 0.2364, 0.3514], ["S", "4e", 0.139, 0.563, 0.4342], ["S", "4e", 0.1752, 0.6044, 0.96], ["S", "4e", 0.1994, 0.7105, 0.7829], ["S", "4e", 0.2415, 0.5828, 0.1682], ["S", "4e", 0.2877, 0.5892, 0.662], ["S", "4e", 0.3796, 0.0678, 0.8719], ["S", "4e", 0.405, 0.2461, 0.0125], ["S", "4e", 0.4262, 0.094, 0.3789], ["S", "4e", 0.4802, 0.2402, 0.1941]], "relaxed_in": "r²SCAN-L", "starting_structure": "a measured one from the Crystallography Open Database", "before_relaxation": {"space_group": "P2_1/c", "cell": {"a": 10.74, "b": 9.899, "c": 21.078, "beta": 118.68}, "sites": [["Ag", "4e", 0.0198, 0.1054, 0.4298], ["Ag", "4e", 0.0321, 0.6089, 0.5712], ["Ag", "4e", 0.3215, 0.1099, 0.2414], ["Ag", "4e", 0.3365, 0.6953, 0.0858], ["Ag", "4e", 0.3581, 0.6426, 0.9187], ["Ag", "4e", 0.3824, 0.5097, 0.5307], ["Ag", "4e", 0.3886, 0.1053, 0.7566], ["Pb", "4e", 0.0662, 0.5434, 0.2809], ["P", "4e", 0.0272, 0.7434, 0.417], ["P", "4e", 0.3133, 0.7493, 0.732], ["P", "4e", 0.3305, 0.2486, 0.4052], ["S", "4e", 0.0863, 0.2434, 0.6935], ["S", "4e", 0.1126, 0.2418, 0.0444], ["S", "4e", 0.115, 0.2376, 0.3516], ["S", "4e", 0.1424, 0.567, 0.4332], ["S", "4e", 0.173, 0.6031, 0.9599], ["S", "4e", 0.1973, 0.7095, 0.7837], ["S", "4e", 0.2389, 0.5788, 0.1696], ["S", "4e", 0.286, 0.5947, 0.66], ["S", "4e", 0.3788, 0.0693, 0.8726], ["S", "4e", 0.4021, 0.2494, 0.0137], ["S", "4e", 0.4211, 0.092, 0.3771], ["S", "4e", 0.4795, 0.2376, 0.1927]]}}, "measured": ["The calculation began from the structure of COD 4344998 (Fan et al., Inorganic Chemistry, 2017, doi:10.1021/acs.inorgchem.6b02667)."], "notes_on_the_results": {"notes": ["Relaxed Ag₇PbP₃S₁₂: space group P2_1/c, 92 atoms in the primitive cell, 22.07 Å³ per atom, 4.71 g/cm³", "Neighbours: Ag1 and Ag3 have 4 S at 2.55 to 2.73 Å and 1 Ag at 2.89 to 2.92 Å [AgS₄, with angles of 90 to 123°]. Ag2 has 4 S (3 at 2.48 to 2.58 and 1 at 3.39 Å) and 1 Ag at 2.92 Å [AgS₄, with angles of 74 to 139°; 1 more S at 3.52 Å]. Ag4 has 4 S at 2.58 to 2.82 Å and 1 Ag at 3.13 Å [AgS₄, with angles of 73 to 132°]. Ag5 has 4 S at 2.53 to 2.72 Å [AgS₄, with angles of 91 to 127°]. Ag6 has 3 S (1 at 2.48, 1 at 2.49 and 1 at 2.66 Å) and 1 Ag at 3.13 Å [AgS₃, flat, with angles of 101, 102 and 157°]. Ag7 has 5 S (3 at 2.54 to 2.57 and 2 at 3.08 to 3.25 Å) and 1 Ag at 2.89 Å [1 more S at 3.63 Å]. Pb has 6 S at 2.88 to 3.29 Å [2 more S at 3.48 to 3.57 Å]. P1, P2 and P3 have 4 S at 2.03 to 2.11 Å. S1 has 1 P at 2.05 Å, 2 Ag at 2.67 and 3.25 Å and 1 Pb at 2.92 Å. S2, S10 and S12 have 1 P at 2.03 to 2.04 Å and 2 Ag at 2.53 to 2.73 Å. S3 has 1 P at 2.04 Å, 2 Ag at 2.64 and 3.39 Å and 2 Pb at 3.25 and 3.29 Å. S4 and S9 have 1 P at 2.10 to 2.11 Å, 2 Ag at 2.48 to 2.58 Å and 1 Pb at 2.92 to 3.14 Å. S5, S7 and S11 have 1 P at 2.06 to 2.07 Å and 3 Ag at 2.55 to 2.75 Å. S6 has 1 P at 2.06 Å, 1 Ag at 2.63 Å and 1 Pb at 2.88 Å. S8 has 1 P at 2.09 Å and 4 Ag at 2.48 to 3.08 Å. The shortest Ag–P distance is 3.30 Å.", "DFT ends in this structure both from the starting structure and from a learned potential's guess.", "Formation energy: −0.291 eV per atom, from fcc Ag (space group Fm-3m), fcc Pb (space group Fm-3m), black P (space group Cmce; measured enthalpies usually start from red P or else from white P, which lies higher) and orthorhombic S₈ (space group Fddd).", "Magnetism: no moments survive from a start with parallel spins.", "Band gap (r²SCAN-L): 1.87 eV, indirect, from Γ to the zone-boundary point k = (0.5, 0, 0). The least direct gap is 1.88 eV, at the zone-boundary point k = (0.5, 0, 0). Spin–orbit coupling, which is left out, may narrow this gap. In our tests on 186 insulators with lead, pooled over methods from PBE and r²SCAN to hybrids and G₀W₀, it took 0.3 eV off the gap in the median, and up to 1.4. Here k is in the reciprocal axes of the conventional cell."]}, "run_times": {"this_calculation": ["The learned potential PET-MAD, first guess at the structure, which DFT may not use (92 atoms): 18 s on 4 vCPUs (Intel Xeon).", "VASP, r²SCAN-L single point, 2 runs (92 atoms, 4 k-points, spin-polarised, light settings): 66 to 71 min each on 16 vCPUs (AMD EPYC).", "VASP, r²SCAN-L single point (92 atoms, 12 k-points): 2.2 h on 32 vCPUs (AMD EPYC).", "The learned potential PET-OMat, finite-difference Hessian to precondition DFT's relaxation, 2 runs (92 atoms): 29 to 41 s each on 4 vCPUs.", "VASP, r²SCAN-L relaxation, 2 runs (92 atoms, 4 k-points): 2.2 h (5 steps) and 4.2 h (6 steps) on 32 vCPUs (AMD EPYC).", "VASP, r²SCAN-L single point with band energies (92 atoms, 8 k-points, bands at 72 k-points): 5.8 h on 32 vCPUs (AMD EPYC).", "Together these used 496 vCPU-hours."]}}